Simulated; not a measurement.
{"formula": "NpPu4O10", "space_group": "I4/m", "property": "relaxed structure and formation energy", "method": {"name": "r²SCAN+U (U = 1 eV on Np and 1 eV on Pu)", "program": "dft", "known_error": "On 18 oxides and halides of Np and Pu in our tests, each left out of the fit of its elements' energies, it missed measured formation enthalpies by 0.04 eV per atom on average, but, partly against estimated enthalpies, it put some halides 0.05 to 0.27 too low."}, "notes": ["A learned potential took the relaxation's first steps, and DFT finished it. No distortion of lower symmetry was looked for, except any that an order of spins or orbitals brings, so the crystal may be unstable against one.", "The values with spin–orbit coupling rest on a further run, with no atom moved and the spins started along c. All the others leave it out.", "The hull is built from a list of measured and predicted phases of these elements, in the same method. Most of those were relaxed by a learned potential and then loosely by DFT, which in a few left the potential's cell as it was.", "The energies of the metals with a U, and of O₂, F₂ and Cl₂, each have a shift that is fitted to measured formation enthalpies.", "The density takes Pu's mass number as 244.", "A label such as O1 counts that element's sites, in the structure's order.", "The formation energy is relative to Np's fitted energy, Pu's fitted energy and O₂'s fitted energy.", "Our list of phases has no other structure of this formula, so none was compared.", "The moments on neptunium and plutonium are the spins alone, without the orbital moment, which opposes the spin and is usually as large or larger. The real moments on neptunium and plutonium, and their order, may be quite different, or they may vanish.", "Neptunium and plutonium have no stable isotopes, so this crystal is radioactive.", "The formation energy isn't corrected for spin–orbit coupling.", "In our tests on NpO₂ and PuO₂, the gap in r²SCAN+U was 0.9 to 1.4 eV too narrow (against the measured gaps in McCleskey et al., J. Appl. Phys. 113, 013515, 2013).", "r²SCAN+U can choose the wrong magnetic order, or give one to a crystal that really has none."], "caution": "Some of these results are doubtful; see the notes after them.", "values": {"formation_energy_eV_per_atom": -3.623, "energy_above_hull_meV_per_atom": 0, "band_gap_eV": 1.23, "gap_is_direct": false, "least_direct_gap_eV": 1.28, "density_g_per_cm3": 11.49, "volume_Å3_per_atom": 13.23, "magnetic_order": "ferromagnetic", "kind_of_order_is_decided_in_this_method": true, "net_moment_μB_per_formula_unit": 19.0, "band_gap_with_spin_orbit_eV": 1.16, "dimensions_of_bonding": 3, "is_polar": false, "nearest_neighbours_Å": {"Pu–O": 2.34, "Np–O": 2.35}, "neighbours": {"Np": "8 O at 2.35 Å [NpO₈ cube]", "Pu": "8 O (6 at 2.34 and 2 at 2.36 Å) [PuO₈ cube]", "O1": "4 Pu at 2.34 Å", "O2": "3 Pu (2 at 2.34 and 1 at 2.36 Å) and 1 Np at 2.35 Å"}, "shortest_distances_of_other_pairs_Å": {"Pu–Pu": 3.82, "Np–Pu": 3.83}, "lowest_mixture_of_other_formulas": [{"formula": "NpPu3O8", "space_group": "Cmmm", "share_of_atoms": 0.8, "formation_energy_eV_per_atom": -3.626, "structure_is_by_analogy": true}, {"formula": "PuO2", "space_group": "Fm-3m", "share_of_atoms": 0.2, "formation_energy_eV_per_atom": -3.613, "structure_is_from": "the Materials Project"}], "energy_above_that_mixture_meV_per_atom": 0}, "structure": {"cell": {"a": 8.563, "c": 5.413}, "sites": [["Np", "2a", 0, 0, 0], ["Pu", "8h", 0.1992, 0.4001, 0], ["O", "4d", 0, 0.5, 0.25], ["O", "16i", 0.0993, 0.201, 0.2496]], "relaxed_in": "r²SCAN+U (U = 1 eV on Np and 1 eV on Pu)", "before_relaxation": {"source": "a guess, made by putting other elements into another crystal's structure, and relaxing or resizing it with learned potentials", "space_group": "I4/m", "cell": {"a": 8.519, "c": 5.387}, "sites": [["Np", "2a", 0, 0, 0], ["Pu", "8h", 0.1997, 0.4002, 0], ["O", "4d", 0, 0.5, 0.25], ["O", "16i", 0.1003, 0.2006, 0.2506]]}}, "notes_on_the_results": {"notes": ["Through its 8 O, Np shares edges with 12 Pu. Through its 8 O, Pu shares edges with 3 Np and 9 Pu.", "The relaxed crystal is itself among the listed phases, one built by analogy with a form of UPu₄O₁₀.", "An order of the f orbitals shifts atoms by up to 0.02 Å, which is averaged out in the structure that is given. Before that averaging, Np has 8 O (4 at 2.33 and 4 at 2.37 Å); Pu has 8 O (7 at 2.34 and 1 at 2.38 Å).", "Occupations of the f shells' natural orbitals, out of 1 for each spin, with U = 1 eV on Np and 1 eV on Pu: Np, majority 0.99 × 3, 0.14, 0.08 × 3 and minority 0.13, 0.06 × 3, 0.03 × 3; Pu, majority 0.99 × 3, 0.98, 0.19, 0.12, 0.11 and minority 0.15, 0.06 × 2, 0.05, 0.04 × 3. These 5f orbitals are found without spin–orbit coupling, which would mix them, so the real states are combinations of them.", "The electrons with a U may settle in several states, and this is the lowest that a search found in this cell. The orbitals with a U have less symmetry than the starting structure, and the atoms were free to follow.", "The band gap is indirect, from the zone-boundary point k = (0.5, 0.5, 0.5) to a point near k = (0, 0, 0.27). Both edges of the gap belong to the majority spin. The least direct gap within one spin lies at a point near k = (0.46, 0.21, 0.46). Here k is in the reciprocal axes of the conventional cell."]}, "run_times": {"relaxation_and_ground_state": ["The learned potential PET-OMat, first guess at the structure, which DFT may not use (15 atoms): 11 s on 4 vCPUs (AMD EPYC).", "r²SCAN+U single point, 17 runs (spin-polarised): from 28 s (15 atoms, 32 k-points, light settings) to 5.8 min (30 atoms, 16 k-points, light settings) on 4 vCPUs, summing to 32 min.", "r²SCAN+U single point (60 atoms, 8 k-points, spin-polarised, light settings): 1.9 min on 16 vCPUs (AMD EPYC).", "r²SCAN+U search for the lowest filling of the orbitals, 3 runs (15 atoms, 3×3×3 k-mesh, spin-polarised, light settings): 32 s to 13 min each on 4 vCPUs, summing to 21 min.", "r²SCAN+U relaxation, 5 runs (spin-polarised): from 76 s (15 atoms, 180 k-points, 2 steps) to 8.9 min (30 atoms, 90 k-points, 4 steps) on 16 vCPUs (AMD EPYC), summing to 15 min.", "r²SCAN+U single point with band energies, 2 runs (15 atoms, 180 k-points, spin-polarised): 34 s (bands at 26 k-points) and 36 s (bands at 45 k-points) on 16 vCPUs (AMD EPYC).", "r²SCAN+U single point with band energies (15 atoms, 32 k-points, bands at 15 k-points, spin-polarised): 2.0 min on 4 vCPUs (Intel Xeon).", "r²SCAN+U+SOC single point with band energies (15 atoms, 32 k-points, bands at 15 k-points): 78 s on 16 vCPUs (AMD EPYC).", "Together these used 8.9 vCPU-hours."]}}